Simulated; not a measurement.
{"formula": "La3MnAlSe7", "space_group": "P6_3", "property": "relaxed structure and formation energy", "method": {"name": "r²SCAN+rVV10", "program": "dft"}, "notes": ["A learned potential took the relaxation's first steps, and DFT finished it. No distortion of lower symmetry was looked for, except any that an order of spins or orbitals brings, so the crystal may be unstable against one.", "The hull is built from a list of measured and predicted phases of these elements, in the same method. Most of those were relaxed by a learned potential and then loosely by DFT, which in a few left the potential's cell as it was.", "In our tests the cohesive energies of 22 transition metals missed by 0.4 eV per atom on average, and a compound carries its elements' errors in proportion.", "A label such as Se1 counts that element's sites, in the structure's order.", "Our list of phases has no other structure of this formula, so none was compared.", "Without a U, the gap in r²SCAN+rVV10 of a compound with moments on an open d shell can be several times too narrow.", "r²SCAN+rVV10 can choose the wrong magnetic order, or give one to a crystal that really has none."], "structure": {"cell": {"a": 10.582, "c": 6.339}, "sites": [["La", "6c", 0.1456, 0.3749, 0], ["Mn", "2a", 0, 0, 0.2841], ["Al", "2b", "1/3", "2/3", 0.4156], ["Se", "2b", "1/3", "2/3", 0.7855], ["Se", "6c", 0.0942, 0.2391, 0.5428], ["Se", "6c", 0.0949, 0.5755, 0.2724]], "relaxed_in": "r²SCAN+rVV10", "before_relaxation": {"source": "a guess, made by putting other elements into another crystal's structure, and relaxing or resizing it with learned potentials", "space_group": "P6_3", "cell": {"a": 10.652, "c": 6.382}, "sites": [["La", "6c", 0.1444, 0.3755, 0], ["Mn", "2a", 0, 0, 0.2816], ["Al", "2b", "1/3", "2/3", 0.4171], ["Se", "2b", "1/3", "2/3", 0.7857], ["Se", "6c", 0.0932, 0.2385, 0.5468], ["Se", "6c", 0.0972, 0.5777, 0.2732]]}}, "values": {"formation_energy_eV_per_atom": -1.879, "energy_above_hull_meV_per_atom": 0, "cohesive_energy_eV_per_atom": 5.11, "band_gap_eV": 1.98, "gap_is_direct": false, "least_direct_gap_eV": 2.04, "density_g_per_cm3": 5.68, "volume_Å3_per_atom": 25.61, "magnetic_order": "antiferromagnetic", "kind_of_order_is_decided_in_this_method": true, "net_moment_μB_per_formula_unit": 0.0, "dimensions_of_bonding": 3, "is_polar": true, "nearest_neighbours_Å": {"Al–Se": 2.34, "Mn–Se": 2.69, "La–Se": 2.99}, "neighbours": {"La": "8 Se (7 at 2.99 to 3.19 and 1 at 3.66 Å) [1 more Se at 4.35 Å]", "Mn": "6 Se (3 at 2.69 and 3 at 2.75 Å) [MnSe₆ octahedron]", "Al": "4 Se (1 at 2.34 and 3 at 2.38 Å) [AlSe₄ tetrahedron]", "Se1": "1 Al at 2.34 Å and 3 La at 3.03 Å", "Se2": "2 Mn at 2.69 and 2.75 Å (71° apart) and 4 La (3 at 3.04 to 3.16 and 1 at 3.66 Å)", "Se3": "1 Al at 2.38 Å and 3 La (1 at 2.99, 1 at 3.09 and 1 at 3.19 Å)"}, "shortest_distances_of_other_pairs_Å": {"Mn–Mn": 3.17, "La–Mn": 3.72, "La–Al": 3.78}, "lowest_mixture_of_other_formulas": [{"formula": "La9Al5Se21", "space_group": "R3", "share_of_atoms": 0.583, "formation_energy_eV_per_atom": -1.901, "structure_is_from": "the Materials Project"}, {"formula": "La2Se3", "space_group": "Pnma", "share_of_atoms": 0.25, "formation_energy_eV_per_atom": -2.356, "structure_is_by_analogy": true}, {"formula": "MnSe", "space_group": "P6_3/mmc", "share_of_atoms": 0.167, "formation_energy_eV_per_atom": -0.93, "structure_is_from": "the Materials Project"}], "energy_above_that_mixture_meV_per_atom": -26}, "notes_on_the_results": {"notes": ["Through its 8 Se, La shares faces with 2 La and 2 Mn, edges with 4 La and 1 Al, and corners with 6 La, 2 Mn and 2 Al. Through its 6 Se, Mn shares faces with 6 La and 2 Mn, and corners with 6 La. Through its 4 Se, Al shares edges with 3 La, and corners with 6 La.", "The formation energy is relative to double hcp La, antiferromagnetic δ-Mn (lower in r²SCAN+rVV10 than its usual form), fcc Al and trigonal Se.", "The relaxed crystal is itself among the listed phases, one built by analogy with a form of La₃MnGaSe₇.", "The band gap is indirect, from A to a point near k = (0.32, 0.32, 0.5). The least direct gap lies at a point near k = (0, 0, 0.47). Here k is in the reciprocal axes of the conventional cell."], "on_the_method": {"known_error": "On compounds with a large volume per atom in our tests, it missed measured formation enthalpies by 0.06 eV per atom and volumes by 1.7% on average. Its competing phases and elements may have used any of our builds. Put on one zero, their energies agreed within 0.13 meV per atom in nine of ten, but about one magnetic run in fifty ended in another state."}}, "run_times": {"relaxation_and_ground_state": ["The learned potential PET-OMat, first guess at the structure, which DFT may not use (24 atoms): 11 s on 4 vCPUs (AMD EPYC).", "r²SCAN+rVV10 single point, 10 runs (spin-polarised): from 16 s (24 atoms, 36 k-points, light settings) to 69 s (48 atoms, 32 k-points, light settings) on 16 vCPUs (AMD EPYC), summing to 6.3 min.", "r²SCAN+rVV10 relaxation, 2 runs (24 atoms, 36 k-points, spin-polarised, 6 steps): 40 to 50 s each on 16 vCPUs (AMD EPYC).", "r²SCAN+rVV10 single point with band energies, 5 runs (24 atoms, 96 k-points, spin-polarised): from 41 s (bands at 4 k-points) to 2.1 min (bands at 51 k-points) on 16 vCPUs (AMD EPYC), summing to 7.2 min.", "Together these used 4.0 vCPU-hours."]}}